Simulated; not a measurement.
{"property": "binding of a point defect to a dislocation", "host": "GaP", "host_structure": "zinc-blende", "dislocation": "30° Shockley partial", "burgers_vector": "1/6⟨112⟩, 2.23 Å long", "line": "⟨110⟩", "glide_plane": "{111}", "core": "Ga core", "form": "glide set, with its core atoms paired along the line", "defect": "In in place of Ga", "series": ["Substitutes for Ga, and its vacancy, at the 30° Shockley partial (Ga core) in GaP, by defect", "In in place of Ga at the dislocations of GaP, by dislocation"], "definition": "The defect's energy in the perfect crystal less that at its best place found at the core, each over the same cell without it, so that a positive value means attraction. The defect is defined by the atoms added and removed, and may take any shape. The main value has the Fermi level at the middle of each method's own gap, and on each side the charge that HSE06 makes stable there, among those found. The cores' own bands keep their filling.", "cell": "A periodic cell of 576 atoms, 15.4 Å long along the line, has two straight dislocations of opposite sign, joined by a ribbon of intrinsic stacking fault. Each lies 19 Å from the nearest other, and the cell was strained to cancel its mean stress, except along the line. The two cores are chemically unlike, and can carry opposite charges, which shifts each one's electrostatic potential. One dislocation takes the defect.", "method": "Plane-wave PAW DFT in our DFT code, at 0 K, with no vibrations or spin–orbit coupling. Every run has a cutoff of 330 eV (the middle of its fade, and below the program's default for many elements) and Gaussian smearing of 0.01 eV. r²SCAN relaxed the structures, at its own lattice. The values in HSE06 and a dielectric-dependent r²SCAN hybrid (10.7% exact exchange, which is 1/ε∞ in r²SCAN) are single points on those. Each supercell's energy follows our DFT code's search for lower electronic states, magnetic ones included. The reference is a perfect supercell of 576 atoms with the same length along the line. Forces are under 0.02 eV/Å, at the k-point (¼, ¼, ¼). Charged cells have Kumagai and Oba's correction, with r²SCAN's static permittivity (a mean of 11.4), and the two cells are aligned by the potential at the atoms farthest from the cores. A charge counts only where our own test finds its carriers bound to the defect, and not spread through the cell or along a core. A carrier that only a hybrid's own relaxation would trap is missed.", "search": "At the core the learned potential PET-MAD made 62 relaxations, from unlike sites and from random leaps. At each charge of the main search another learned potential relaxed 42 starts. DFT relaxed 19 structures: the lowest of those and some sites picked for their strain or bonding, and at other charges its own lowest and some with a bond opened. The perfect crystal was searched likewise, with 3 in DFT.", "known_errors": "This kind of calculation missed its small check against measurements. In Si, r²SCAN binds neutral O 44% and neutral B 90% more strongly than measured, and neutral Au 53% more weakly, though measurements average over sites. A weaker check of sites, mostly against images of nitride alloys, passed with 9 of 10: in eight cases in GaN, AlN and diamond (four from one experiment) r²SCAN puts the solute on the observed side of the core, as its size alone would, and in GaN it picks the dislocation that gathers more Al, but not the one that gathers more Mg. Binding energies in other hosts, and the charge levels, are unchecked. In 15 repeats, a cell with 1.8 times the atoms changed r²SCAN's binding by 0.025 eV (3%) on average, and by up to 0.08 eV (20%) for a charged dopant in GaAs. In 5, a longer line changed it by 0.016 eV (1%) on average. In 29 random cases, two searches from different seeds, one twice as wide and neither with exchanges of atoms, gave main values within 0.05 eV in 25. For a vacancy and an interstitial in SiC they differed by 0.6 and 0.7 eV (19 and 66%). In 6 cases the energy at some charge differed by over 0.1 eV, so the other charges and the levels are less sure. On 67 bindings in 14 semiconductors, r²SCAN in VASP differed by 0.024 eV (2%) on average, and at most by 0.18 eV (43%), for Cu in InP. That leaves out five in which VASP ended in another spin state, and those in which it gave no value. In 58 tests of r²SCAN, PBEsol and RPBE on small cells, these settings gave forces within 0.5% of those at 600 eV with the default cores.", "charge": {"at_the_core": 0, "in_the_perfect_crystal": 0}, "binding_energy_eV": {"r²SCAN": 0.24, "HSE06": 0.23, "dielectric-dependent r²SCAN hybrid": 0.24}, "agreement": "All find attraction. They span 0.01 eV, or 4% of their mean size.", "by_charge": {"+2": {"r²SCAN at the core": "4 P at 2.52–2.55 Å, 0.0 μB, but not stable while the clean core is neutral, so the core itself may hold these carriers", "r²SCAN in the perfect crystal": "leaves holes in a band"}, "+1": {"r²SCAN at the core": "4 P at 2.53–2.56 Å, 1.0 μB, but not stable while the clean core is neutral, so the core itself may hold these carriers", "r²SCAN in the perfect crystal": "not calculated"}, "0": {"r²SCAN at the core": "4 P at 2.52–2.56 Å, 0.0 μB", "r²SCAN in the perfect crystal": "4 P at 2.50 Å, 0.0 μB", "binding_eV": {"r²SCAN": 0.24, "HSE06": 0.23}}, "−2": {"r²SCAN at the core": "changes the other dislocation's bonds, probably by passing carriers to it", "r²SCAN in the perfect crystal": "leaves electrons in a band"}}, "charge_levels": {"about": "Transitions between the charges that count, in eV above the perfect crystal's valence edge, so with no shallow, hydrogen-like ones. HSE06 has only the charges that r²SCAN makes stable in or near its gap, at the core or in the crystal. The core's are given only within the window in which the clean core stays neutral, as judged by the clean array's bands and by opening a bond to trap two carriers.", "r²SCAN": {"crystal's_gap": 1.85, "in_the_perfect_crystal": "none found", "window": [0.42, 1.47], "at_the_core": "none found", "binding_eV_with_the_Fermi_level_at_the_window's_ends": [0.25, 0.24]}, "HSE06": {"crystal's_gap": 2.23, "in_the_perfect_crystal": "none found", "window": [0.71, 1.96], "at_the_core": "none found", "binding_eV_with_the_Fermi_level_at_the_window's_ends": [0.24, 0.23]}}, "by_place": {"about": "r²SCAN's binding at each unlike place that it relaxed, with the charge 0 there and in the perfect crystal.", "columns": ["x from the core's middle (Å)", "y", "the clean site's volume (% over the crystal's)", "nearest atoms", "binding (eV)"], "rows": [[1.8, -2.6, 5.1, "4 P at 2.52–2.56 Å", 0.24], [1.8, -2.6, 4.1, "4 P at 2.52–2.56 Å", 0.21], [-1.6, -2.6, 3.7, "4 P at 2.50–2.58 Å", 0.18], [-9.5, -8.9, 0.2, "4 P at 2.50–2.51 Å", 0.01, "between the dislocations"], [0.1, 0.7, 1.2, "3 P + 1 Ga at 2.48–2.61 Å", -0.07], [-1.0, 3.8, -4.7, "4 P at 2.47–2.51 Å", -0.17]]}, "structures_in_r²SCAN": {"about": "Of the main states. Atoms are given in Å from the guest, with z along the line, and at the core y normal to {111}. The crystal's nearest neighbours are 2.36 Å apart. A Löwdin charge depends on its basis, and suits only a comparison of the two places.", "clean_core": {"period_ang": 7.71, "in_7.71_ang_of_line": {"rings_of_3_4_5_or_7_atoms": {"5": 3}, "atoms_without_their_four_usual_neighbours": {"Ga bonded to 1 Ga and 3 P": 2}}, "shortest_and_longest_bonds_ang": {"Ga–P": [2.32, 2.46], "Ga–Ga": [2.48, 2.48]}, "least_and_greatest_bond_angle_deg": [88, 128]}, "at_the_core": {"ang_from_the_core's_middle": 3.1, "side": "away from the extra half-plane (stretched)", "clean_site's_Voronoi_volume_percent_over_the_crystal's": 5.1, "clean_site's_neighbours": {"P": 4}, "electron's_potential_energy_at_the_clean_site_over_the_far_atoms'_eV": 0.04, "nearest_atoms": "4 P at 2.52–2.56 Å", "ang_off_its_site": 0.03, "host_atoms_that_moved_over_0.3_bonds": 0, "Lowdin_charge_e": 0.34, "moment_added_to_the_cell_muB": 0.0, "atoms": ["In 0.00 0.00 0.00", "P 0.22 2.48 0.44", "P 1.22 -0.90 -2.02", "P 1.24 -0.89 2.02", "P -2.38 -0.80 -0.47", "Ga 1.41 3.15 -1.48", "Ga -3.49 -0.01 1.42", "Ga 0.08 -0.03 3.88", "Ga 0.07 -0.04 -3.89", "Ga 1.14 -3.24 1.85", "Ga 3.45 -0.07 -1.85", "Ga -2.28 -3.17 -0.35", "Ga 1.13 -3.25 -2.04", "Ga 3.48 -0.08 2.03", "Ga -1.73 3.37 1.44", "P -2.22 -0.74 3.40", "P 0.40 2.28 -3.44", "Ga 1.50 3.10 2.33"]}, "in_the_perfect_crystal": {"nearest_atoms": "4 P at 2.50 Å", "ang_off_its_site": 0.0, "host_atoms_that_moved_over_0.3_bonds": 0, "Lowdin_charge_e": 0.32, "moment_added_to_the_cell_muB": 0.0, "relaxation_volume_from_the_cell's_pressure_ang3": 10.0, "atoms": ["In 0.00 0.00 0.00", "P 1.18 -0.84 -2.04", "P 1.18 -0.84 2.04", "P 0.00 2.50 0.00", "P -2.36 -0.84 0.00", "Ga 0.00 0.00 -3.89", "Ga 0.00 0.00 3.89", "Ga 2.25 3.18 0.00", "Ga -1.12 3.18 1.95", "Ga -3.38 0.00 1.95", "Ga -3.38 0.00 -1.95", "Ga -2.25 -3.18 0.00", "Ga -1.12 3.18 -1.95", "Ga 3.37 0.00 -1.95", "Ga 3.37 0.00 1.95", "Ga 1.13 -3.18 -1.95", "Ga 1.13 -3.18 1.95"]}}, "run_times": ["r²SCAN relaxation of the host alone in the dipole's cell, with a search for lower electronic states, in our DFT code (576 atoms): 46 s on one H200.", "a search of a defect's sites and shapes, with the learned potential PET-MAD, 2 runs (576 atoms): 225 to 252 s each on 16 vCPUs (AMD EPYC, Intel Xeon).", "r²SCAN relaxation of the defect in the dipole's cell, with a search for lower electronic states, in our DFT code, 19 runs (576 atoms): 43 to 262 s each on one H100.", "relaxations with a learned potential, and not DFT, 7 runs (576 atoms): 4 to 8 s each on one shared H100.", "r²SCAN relaxation of the host after the guest has left, in the dipole's cell, with a search for lower electronic states, in our DFT code (576 atoms): 57 s on one H100.", "HSE06 single point of the defect in the dipole's cell, with a search for lower electronic states, in our DFT code, 2 runs (576 atoms): 87 to 88 s each on one H100.", "HSE06 single point of the host alone in the dipole's cell, with a search for lower electronic states, in our DFT code (576 atoms): 86 s on one H100.", "r²SCAN relaxation of carriers that the clean core traps, in the dipole's cell, with a search for lower electronic states, in our DFT code, 2 runs (576 atoms): 43 to 76 s each on one H100.", "HSE06 single point of carriers that the clean core traps, in the dipole's cell, with a search for lower electronic states, in our DFT code (576 atoms): 87 s on one H100.", "dielectric-dependent r²SCAN hybrid single point of the defect in the dipole's cell, with a search for lower electronic states, in our DFT code (576 atoms): 116 s on one H100.", "dielectric-dependent r²SCAN hybrid single point of the host alone in the dipole's cell, with a search for lower electronic states, in our DFT code (576 atoms): 116 s on one H200.", "r²SCAN relaxation of the host alone in the perfect supercell, with a search for lower electronic states, in our DFT code (576 atoms): 35 s on one H200.", "r²SCAN relaxation of the defect in the perfect supercell, with a search for lower electronic states, in our DFT code, 3 runs (576 atoms): 41 to 51 s each on one H100.", "HSE06 single point of the defect in the perfect supercell, with a search for lower electronic states, in our DFT code (576 atoms): 90 s on one H100.", "HSE06 single point of the host alone in the perfect supercell, with a search for lower electronic states, in our DFT code (576 atoms): 79 s on one H200.", "dielectric-dependent r²SCAN hybrid single point of the defect in the perfect supercell, with a search for lower electronic states, in our DFT code (576 atoms): 122 s on one H100.", "dielectric-dependent r²SCAN hybrid single point of the host alone in the perfect supercell, with a search for lower electronic states, in our DFT code (576 atoms): 112 s on one H200."]}